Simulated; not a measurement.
{"formula": "MgTi2O2(PO4)2", "space_group": "P2_1/c", "property": "point defect", "of": {"defect": "Ti on Mg's site"}, "method": {"name": "DD-RSH-CAM supercell at one k-point, with the atoms held where r²SCAN left them after a search in PBEsol, and corrected for its size", "program": "VASP 6.6.1, with our DFT code for the band gap and the permittivities, and pydefect 0.10.1 for the correction", "known_error": "This sort of defect wasn't checked systematically, but donors' levels deeper than 0.1 eV were 0.4 eV from measured ones on average, and anion vacancies' 0.2 eV."}, "notes": ["Charges from +2 to 0 were calculated, in a supercell of 90 atoms whose images lie 10.4 Å apart. There, at one mean-value k-point, away from Γ, VASP relaxed ten defect structures with PBEsol, and then, with r²SCAN, the best at each charge that the defect held. A relaxation stops, often at its first step in the second functional, once it is predicted to gain under 4 meV more in the first or 8 meV in the second, and that gain is counted. One that runs out of steps may have up to 50 meV left. The size correction (after Kumagai and Oba) uses a static permittivity of 8.9 to 14.2 by axis.", "Only the nearest neighbours are listed, so longer bonds may be left out.", "The remaining notes are on the crystal's structure and ground state.", "In a wide-gap oxide of Ti, V, Nb, Ta, Mo or W, the gap in r²SCAN is typically 0 to 15% below the measured edge of absorption, by our tests."], "caution": "Some of these results are doubtful; see the notes after them.", "structure": {"cell": {"a": 7.36, "b": 7.404, "c": 7.323, "beta": 119.47}, "sites": [["Mg", "2a", 0, 0, 0], ["Ti", "4e", 0.2665, 0.2225, 0.793], ["P", "4e", 0.2444, 0.6216, 0.9947], ["O", "4e", 0.0593, 0.7481, 0.4134], ["O", "4e", 0.2139, 0.0034, 0.3136], ["O", "4e", 0.2313, 0.1607, 1.0015], ["O", "4e", 0.2592, 0.5083, 0.1768], ["O", "4e", 0.443, 0.7336, 0.0716]], "relaxed_in": "r²SCAN", "starting_structure": "a calculated one from the Materials Project"}, "values": {"host_band_gap_eV": 7.14, "stable_charges": [2, 1, 0], "further_charges_may_be_stable": true, "transition_levels": [{"charges": "+2/+1", "above_valence_band_eV": 3.38, "below_conduction_band_eV": 3.76}, {"charges": "+1/0", "above_valence_band_eV": 6.44, "below_conduction_band_eV": 0.7}]}, "ground_state": {"method": "r²SCAN", "program": "our DFT code", "energy_above_hull_meV_per_atom": 0, "magnetic_order": "none"}, "notes_on_the_results": {"notes": ["VASP then ran DD-RSH-CAM on three of the defect's structures and on the perfect cell, with the atoms held. Those are the states that were stable in r²SCAN or might become so, with any other spin that lay lowest in PBEsol but that neither of the two could hold, and the hybrid hasn't tested any other charge. The valence-band top is the perfect cell's highest level, moved by r²SCAN's step from its k-point to the true top, and the gap of 7.1 eV is DD-RSH-CAM's by our DFT code. DD-RSH-CAM's share of exact exchange falls from 100% at short range to 28% at long range, which is the inverse of the crystal's electronic permittivity, and is half way between at 0.3 Å. Where a band edge is made of d levels whose shell isn't full, DD-RSH-CAM's gap can be far too wide: by 1 to 3 eV in the monoxides from MnO to NiO (Liu et al., 2020, J. Phys.: Condens. Matter 32, 015502). In our tests it is 0.7 eV too wide in TiO₂, whose shell is empty, and in LiCoO₂, whose cobalt has no moment, it is 6.5 eV where HSE06 gives 4.2.", "As the Fermi level rises through the gap, the defect's charge goes from +2 to +1, then 0. (+2/+1) lies 3.38 eV above the valence-band top and 3.76 eV below the conduction-band bottom. (+1/0) lies 6.44 eV above the valence-band top and 0.70 eV below the conduction-band bottom. No negative state was found to be stable in the gap.", "Counting from the valence-band top, the study from r²SCAN's energies, in HSE06's gap of 5.1 eV, has (+2/+1) at 3.07 eV; (+1/0) at 4.24 eV. That puts (+2/+1) 1.99 eV and (+1/0) 0.82 eV below HSE06's conduction-band bottom.", "At a charge of +2, it has 6 O at 1.91 to 2.02 Å, where Mg had 6 O at 2.06 Å. At a charge of +1, with one unpaired electron and 93% of the atoms' spin on one Ti, it has 6 O at 1.97 to 2.05 Å, where Mg had 6 O at 2.06 Å. At a charge of 0, it has 6 O at 1.97 to 2.05 Å, where Mg had 6 O at 2.06 Å.", "At a charge of +2, DD-RSH-CAM leaves a force of 0.9 eV/Å, net of any in the perfect cell, on an atom, so that state might gain up to some tenths of an eV by relaxing.", "Where Ti has a partly filled d or f shell, its levels are less sure, since its structures and spins come from semilocal functionals, and a hybrid too can misplace such a shell. No run was made at a negative charge, since the search stops where PBEsol shows no level of the defect's own for more electrons, so such a state isn't ruled out."]}, "run_times": {"this_property": ["Our DFT code, r²SCAN DFPT permittivity and Born charges with their ground state (30 atoms, 36 k-points, further k-points of its own for the field's response): 22 s on 16 vCPUs (AMD EPYC).", "Our DFT code, RPA@r²SCAN dielectric matrix at one q-point with its ground state (30 atoms, 4 k-points, 1,449 empty bands, 150 eV screening cutoff): 69 s on 16 vCPUs (AMD EPYC).", "Our DFT code, DD-RSH-CAM single point (30 atoms, 20 k-points): 94 s on 16 vCPUs (AMD EPYC).", "Our DFT code, DD-RSH-CAM's screened stand-in single point with band energies (30 atoms, 20 k-points, bands at 3 k-points): 3.0 min on 16 vCPUs (AMD EPYC).", "Our DFT code, r²SCAN single point (30 atoms, 36 k-points): 15 s on 4 vCPUs (AMD EPYC).", "Our DFT code, HSE06 single point with band energies (30 atoms, 20 k-points, bands at 3 k-points): 1.8 min on 16 vCPUs (AMD EPYC).", "Our DFT code, r²SCAN single point with band energies (30 atoms, 64 k-points, bands at 4 k-points): 7 s on 16 vCPUs (AMD EPYC).", "Our DFT code, r²SCAN DFPT Γ-point phonons, permittivity and Born charges with their ground state (30 atoms, 36 k-points, further k-points of its own for the field's response): 82 s on 16 vCPUs (AMD EPYC).", "pydefect, finite-size charge corrections, 9 runs: 2 to 3 s each on 4 vCPUs (AMD EPYC), summing to 21 s.", "Its runs, timed or not, include those on the perfect crystal, and the semilocal search for the defect's structures."]}}